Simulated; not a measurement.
{"formula": "CsKThBr6", "space_group": "P-31c", "property": "spin–orbit splittings at the band edges", "method": {"name": "r²SCAN with spin–orbit coupling", "program": "dft", "known_error": "In our tests on 11 semiconductors with no atom heavier than tellurium, r²SCAN's split-off energies were typically 5% under the measured ones (in Carrier and Wei, arXiv:cond-mat/0403409), while its gaps are usually too narrow, and its spin splittings have had only one test against measurement (Sakano et al., arXiv:1205.3005)."}, "notes": ["The bands, and so the gap, were made self-consistent with spin–orbit coupling, with no atom moved.", "The crystal has an inversion, which with time reversal keeps every level twofold, so no band's spins are split.", "Coordinates of k are in the reciprocal axes of the conventional cell.", "The remaining notes are on the crystal's structure and ground state.", "The gap of a halide in r²SCAN+rVV10 is typically 25 to 35% too narrow, by our tests.", "With spin–orbit coupling a gap in r²SCAN+rVV10 is usually too narrow, so it needn't be nearer the real one than the gap without."], "structure": {"cell": {"a": 8.177, "c": 13.627}, "sites": [["Cs", "2b", 0, 0, 0], ["K", "2c", "1/3", "2/3", 0.25], ["Th", "2d", "2/3", "1/3", 0.25], ["Br", "12i", 0.0382, 0.3953, 0.6293]], "relaxed_in": "r²SCAN+rVV10", "starting_structure": "a calculated one from the Alexandria database"}, "values": {"r²SCAN_gap_without_the_coupling_eV": 4.55, "r²SCAN_gap_with_the_coupling_eV": 4.42, "valence_top_at": "near k = (0.67, −0.33, 0.42)", "conduction_bottom_at": "Γ", "valence_spin_splitting_meV": 0, "valence_spin_splitting_coefficient_α_eV_Å": 0, "conduction_spin_splitting_meV": 0, "conduction_spin_splitting_coefficient_α_eV_Å": 0}, "ground_state": {"method": "r²SCAN+rVV10", "program": "dft", "energy_above_hull_meV_per_atom": 58, "magnetic_order": "none"}, "notes_on_the_results": {"notes": ["Without the coupling, neither edge is a threefold level that lies clear of the other bands, so no split-off energy is given."]}, "run_times": {"this_property": ["r²SCAN single point, 2 runs (18 atoms): 24 s (18 k-points) and 29 s (75 k-points) on 4 vCPUs (Intel Xeon).", "r²SCAN single point with band energies, 2 runs (18 atoms, 18 k-points): 14 s (bands at 31 k-points) and 20 s (bands at 35 k-points) on 16 vCPUs (Intel Xeon).", "r²SCAN+SOC single point with band energies (18 atoms, 18 k-points, with a search for the band edges over many further k-points): 23 s on 16 vCPUs (Intel Xeon).", "Together these used 19 vCPU-minutes."]}}